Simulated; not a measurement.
{"defect": "a vacancy of O", "passivant": "2 Al in place of 2 Hf beside it", "place": "0.2 Å into the amorphous HfO₂ from interface 1, amorphous InGa₃Zn₂O₈ under amorphous HfO₂", "stack": "amorphous HfO₂ on amorphous InGa₃Zn₂O₈", "series": ["the passivants of one O vacancy (at O113, a vacancy of O) in a stack of amorphous HfO₂ on amorphous InGa₃Zn₂O₈, by the passivant", "2 Al in place of 2 Hf beside it, at the vacancy that O113 leaves in a stack of amorphous HfO₂ on amorphous InGa₃Zn₂O₈, and in stacks made from the same glass, by the channel's share of In among In and Ga"], "model": "The clean cell has 260 atoms and is 11.0 × 11.0 Å in the plane. It repeats 14 Å of amorphous InGa₃Zn₂O₈ and 12 Å of amorphous HfO₂, with no vacuum. The periodic stack has 14 Å of amorphous InGa₃Zn₂O₈ and 12 Å of amorphous HfO₂, with two abrupt interfaces and no hydrogen. Both glasses were melted and quenched together, with walls to keep their cations from mixing, on the learned potential NEP89, and then annealed on the learned potential PET-MAD, while a restraint kept the layers from polarising along the normal. This one was chosen from 8 that r²SCAN relaxed, by their energies, gaps, built-in fields and odd coordinations. It was quenched as InGaZnO₄, and Ga then replaced half of the In, evenly in depth and on the sites with fewer neighbours. r²SCAN aged it by keeping whichever of 601 local disturbances lowered it, and relaxed its atoms and its period at a fixed area. The glass rearranged on that replacement, with atoms moving by up to 2.3 Å, so a site may have other neighbours than in the InGaZnO₄ stack. It is one model of many possible local structures.", "method": "Plane-wave PAW DFT in our DFT code, with waves that fade out about a cutoff of 510 eV and end at 561, the one k-point (¼, ¼, ¼) and 0.01 eV of Gaussian smearing. The meta-GGA r²SCAN and the screened hybrid HSE06 each relaxed all the atoms, at a fixed lattice. The learned potential PET-MAD, which knows no charge, relaxed 36 starts of the bare defect and 116 with the passivant, and proposed their forms. Rough neutral single points, and then the relaxed states' orbitals, suggested which charges could be stable with the Fermi level between about 0.0 and 4.5 eV on HSE06's scale below. No charge past ±4 was tried, nor past ±2 in a cell that differs from the clean one only by an O atom or an added H. r²SCAN relaxed the likeliest forms, and any that were built by rule, with the charge +2, +1 or 0 when bare and +4 or 0 with the passivant. In each charge that the bare defect or the passivated one held, it also relaxed any new form among the lowest two that another learned potential found from those forms and 32 or more distortions. For the bare and the passivated defect that search had two rounds, whose starts and forms are counted together, repeats included. The second had more and other distortions, and handed up to twice as many forms to r²SCAN. HSE06 relaxed the lowest of them, and further starts. Each charge's lowest state was then solved again with a free spin and a search for lower electronic states. A charge counts only if it stays at the defect, and its periodic images are removed by this study's own solution of Komsa and Pasquarello's model for layered dielectrics. The single points are only of the charges that HSE06 holds. So small a cell can't show a shallow level. A layer's band edges are calculated apart, in the same functional on a k-mesh, and lined up by the potential at its inner atoms. They are the bulk material's, and lack a thin layer's confinement, though a monolayer's are those of the lone sheet. A crystal's have r²SCAN's shift from spin–orbit coupling, which nothing else has, and a glass's lie in the tails of its bands. No energy has vibrations or temperature.", "known_errors": "Against 10 measured activation energies of H₂'s reaction with dangling bonds and of the H's loss, with zero-point terms, HSE06 was 0.35 eV off on average (16% of their size). That missed our marks, but beat predicting no change between like cases. The others' mean misses were: HISS 0.36 eV (17%), r²SCAN 0.39 eV (18%). At the Si and Ge of a channel, its barriers counted from H₂ in the gas were on average 0.33 eV too low (21%), and its energies to free an H atom 0.48 eV too high (18%). Some of the measured barriers count from H₂ dissolved in the oxide, which could move that first error by 0.1 eV (6%) either way. Those are all in Si, SiGe, SiC or SiO₂, and no other material's, passivant's or step's energy was checked. r²SCAN's anharmonic X–H stretches were on average 2.6% from 12 measured ones, some of them on free surfaces. That failed our check, as it did no better between like cases than predicting no change. Against 10 measured levels of dangling bonds at Si and SiC under SiO₂, HSE06 was 0.58 eV off on average (28% of the gap). That failed our check, as it did no better between like cases than predicting no change. On Si its +1/0 levels were on average 0.31 eV too low (28%), and its 0/−1 levels 0.13 eV too high (12%). On SiC those of a C adatom over a second-layer C, which may not be the measured centre, were 2.01 eV too high (62%). Against 46 measured levels of main-group defects in bulk crystals, placed in the middle of such stacks' channels, HSE06 gave a value for 43, and was 0.13 eV off on average (7% of the gap). That missed our marks, but beat predicting no change between like cases. Against 24 measured levels of transition metals placed likewise, HSE06 was 0.18 eV off on average (13% of the gap). That passed our check. Against 9 measured levels in insulators, which are less surely assigned, HSE06 gave a value for 7, and was 0.54 eV off on average (8% of the insulator's calculated gap), mostly too low. That missed our marks, but beat predicting no change between like cases. Against 36 measured valence offsets at insulators, HSE06 was 0.73 eV off on average (36% of their size), mostly too low. That missed our marks, but beat predicting no change between like cases. HSE06's isotropic hyperfine couplings were a median of 22% from 9 measured ones. That missed our marks, but beat predicting no change between like cases. A 4×4 k-mesh moved r²SCAN's formation energies of seven defects by up to 0.03 eV (about 1%) in a stack on Si that is 12 Å wide, and a Si vacancy's by 0.18 eV (about 5%) in one of 11 Å. The search for forms had one round unless the method says two, and it can miss a lower one, above all in a glass. After one round, a harder search put some charge over 0.1 eV lower in r²SCAN in 18 of 70 random defects, by 0.55 eV on average (19% of those formation energies) and up to 1.3. After two, a third round did so in 8 of 50 others, by 0.47 eV on average (23% of those formation energies) and up to 1.0. A state with fewer than two unpaired electrons had our DFT code's light search for lower electronic states, and its standard one lowered none of 180 such states. In 139 defects, VASP's r²SCAN levels on the same structures differed by 0.02 eV on average (0.8% of the first layer's HSE06 gap). In 73 cases drawn at random, a wider search from another seed found a passivated form over 0.1 eV lower in r²SCAN for 21, by up to 3.44 eV (74% of its binding energy). In 69 cases, VASP's r²SCAN binding energy on the same structures differed by 0.03 eV on average (0.5%).", "notes": ["In HSE06 the valence band of amorphous HfO₂ reaches into the gap of amorphous InGa₃Zn₂O₈, to 0.56 eV, so a level or a Fermi level under that lies in that band.", "Bare: In HSE06's charge +2 the stack has rebonded well beyond the defect, and an atom over 5 Å away has moved by over 1 Å. Its energy and levels include that rearrangement.", "Bare: No vacancy was annealed. An ionic glass can close up around an ionised one, so charge +2 may reach lower forms, which would raise its levels. In two bulk cells of amorphous IGZO, anneals gained 0.5 to 0.9 eV, though much of that may have been the glass's own ageing.", "Bare: The defect may have further levels in its own layer's wider gap, since a charge whose orbital lies in the bands of amorphous InGa₃Zn₂O₈ can't be kept on it here.", "Bare: At a level outside the gap of amorphous InGa₃Zn₂O₈, one of the two charges would in time give its carrier to those bands. It stays at the defect here, since this thin cell's gap is wider or its own atoms hold it.", "With the passivant: In r²SCAN charge 0 lies 0.50 eV lower, by its relaxation alone, once the defect has moved to a site nearby, which isn't counted here.", "With the passivant: In charge 0 the atoms ended in different forms in HSE06 and r²SCAN, so part of their difference is one of structure.", "With the passivant: Other charges were tried only in r²SCAN, which gave none that HSE06 took up. This cell can't show a shallow level.", "With the passivant: The defect may have further levels in its own layer's wider gap, since a charge whose orbital lies in the bands of amorphous InGa₃Zn₂O₈ can't be kept on it here."], "conventions": "Edges, levels and orbitals count from each functional's own valence edge of amorphous InGa₃Zn₂O₈, where that layer comes nearest to the bare defect. A built-in field makes that edge vary with depth, which moves any energy that changes the charge. A binding energy is what it takes to remove the passivant, and a reaction energy is negative where passivation gives energy off. A solid element has its r²SCAN structure, a dense k-mesh, and no spin unless it's Cr, Mn, Fe, Co or Ni. A hybrid's energy for a metal is a doubtful zero, as the program often warned there of an unstable state, and its search lowered Co and Ni by 0.1 to 0.3 eV an atom. An energy at an edge or at mid-gap has the Fermi level there in amorphous InGa₃Zn₂O₈, and each defect in its lowest held charge. Atoms keep their numbers in the clean stack, added ones follow those, and z runs across the layers. Each near atom is at its periodic image nearest the defect, so a bond may cross the cell's edge. An IAO charge is an atom's charge in our DFT code's intrinsic atomic orbitals.", "band_edges_eV": {"HSE06": {"amorphous InGa₃Zn₂O₈": {"valence": 0.0, "conduction": 2.86}, "amorphous HfO₂": {"valence": 0.56, "conduction": 6.11}}, "HISS": {"amorphous InGa₃Zn₂O₈": {"valence": 0.0, "conduction": 3.81}, "amorphous HfO₂": {"valence": 0.59, "conduction": 6.95}}, "TASK": {"amorphous InGa₃Zn₂O₈": {"valence": 0.0, "conduction": 2.71}, "amorphous HfO₂": {"valence": 0.42, "conduction": 5.74}}, "r²SCAN": {"amorphous InGa₃Zn₂O₈": {"valence": 0.0, "conduction": 1.71}, "amorphous HfO₂": {"valence": 0.45, "conduction": 4.89}}}, "reaction_energy_at_mid-gap_eV": {"exchanging atoms with fcc Al and hcp Hf": {"HSE06": 7.32, "HISS": 7.64, "r²SCAN": 6.78}}, "effect on the gap of amorphous InGa₃Zn₂O₈": {"bare, it has the charge +2 across the gap, as a fixed charge or an ionised donor; with the passivant, it is neutral across the gap": ["HSE06", "HISS", "r²SCAN"]}, "lowest_held_charges_as_the_Fermi_level_rises_through_that_gap": {"bare": {"HSE06": ["+2"], "HISS": ["+2"], "TASK": ["+2"], "r²SCAN": ["+2"]}, "passivated": {"HSE06": ["0"], "HISS": ["0"], "r²SCAN": ["0"]}}, "charge_transition_levels_eV": {"bare": {"+2/0": {"HSE06": 3.86, "HISS": 4.52, "TASK": 3.31, "r²SCAN": 2.97}}, "passivated": "No deep level was found."}, "agreement_of_the_functionals": {"all_give_the_reaction_with_the_elements_one_sign": true, "all_give_one_effect_on_the_gap": true}, "bare_at_mid-gap_in_HSE06": [{"charge": "+2", "net_spin_moment_mu_B": 0, "atoms": [{"atom": "Hf144", "bonds_angstrom": {"O193": 2.007, "O128": 2.008, "O91": 2.028, "O237": 2.049, "O212": 2.17, "O195": 2.194}, "iao_charge": 1.53, "iao_charge_in_the_clean_stack": 1.48}, {"atom": "Hf178", "bonds_angstrom": {"O88": 1.937, "O193": 1.986, "O242": 2.099, "O137": 2.117, "O117": 2.19, "O97": 2.47, "O252": 2.775}, "iao_charge": 1.55, "iao_charge_in_the_clean_stack": 1.55}, {"atom": "In23", "bonds_angstrom": {"O90": 2.08, "O114": 2.09, "O259": 2.229, "O91": 2.244, "O212": 2.318, "O196": 2.356}, "iao_charge": 1.2, "iao_charge_in_the_clean_stack": 1.18}, {"atom": "Ga2", "bonds_angstrom": {"O78": 1.877, "O249": 1.9, "O90": 1.911, "O212": 1.993, "O195": 2.099}, "iao_charge": 1.08, "iao_charge_in_the_clean_stack": 1.06}, {"atom": "O91", "bonds_angstrom": {"Hf144": 2.028, "Hf147": 2.029, "In23": 2.244}, "bond_angles_degrees": [102.3, 104.1, 143.9], "iao_charge": -0.78, "iao_charge_in_the_clean_stack": -0.76}, {"atom": "O114", "bonds_angstrom": {"Ga33": 1.895, "Zn51": 1.985, "In23": 2.09}, "bond_angles_degrees": [91.7, 93.8, 104.0], "iao_charge": -0.97, "iao_charge_in_the_clean_stack": -0.94}, {"atom": "Hf161", "bonds_angstrom": {"O229": 1.989, "O137": 2.042, "O72": 2.043, "O210": 2.136, "O213": 2.144}, "iao_charge": 1.64, "iao_charge_in_the_clean_stack": 1.66}, {"atom": "Hf164", "bonds_angstrom": {"O221": 1.925, "O248": 2.014, "O198": 2.101, "O88": 2.114, "O117": 2.132, "O73": 2.461}, "iao_charge": 1.57, "iao_charge_in_the_clean_stack": 1.61}], "distances_across_the_defect_angstrom": {"Hf144–In23": 3.37, "Hf144–Hf178": 3.53, "Hf178–In23": 4.43}, "new_bonds_angstrom": {"O73–Hf164": 2.46, "Hf173–O201": 2.24, "Hf178–O242": 2.1, "Hf178–O252": 2.77}, "broken_bonds_angstrom": {"Ga2–O91": 2.72, "O114–Hf161": 2.88, "Hf164–O201": 3.55, "Hf166–O221": 3.18, "Hf172–O242": 3.23, "Hf176–O221": 3.01, "Hf179–O193": 3.75}, "largest_move_of_a_host_atom_angstrom": {"within 5 Å": 1.35, "beyond": 1.04}, "included_correction_for_periodic_images_eV": 0.07}], "passivated_in_HSE06": [{"charge": "0", "net_spin_moment_mu_B": 0, "atoms": [{"atom": "Al261", "bonds_angstrom": {"O91": 1.836, "O128": 1.871, "O212": 1.876, "O195": 1.928, "O237": 1.967, "O193": 1.99}, "iao_charge": 1.17}, {"atom": "Al262", "bonds_angstrom": {"O88": 1.772, "O117": 1.803, "O137": 1.821, "O193": 1.847}, "bond_angles_degrees": [91.0, 101.8, 107.0, 112.4, 114.8, 124.1], "iao_charge": 1.22}, {"atom": "In23", "bonds_angstrom": {"O259": 2.085, "O212": 2.105, "O90": 2.137, "O114": 2.144, "O91": 2.196}, "iao_charge": 1.21, "iao_charge_in_the_clean_stack": 1.18}, {"atom": "Ga2", "bonds_angstrom": {"O195": 1.819, "O90": 1.827, "O78": 1.858, "O249": 1.916}, "bond_angles_degrees": [95.4, 100.4, 105.5, 105.8, 117.0, 130.6], "iao_charge": 1.07, "iao_charge_in_the_clean_stack": 1.06}, {"atom": "O91", "bonds_angstrom": {"Al261": 1.836, "Hf147": 1.97, "In23": 2.196}, "bond_angles_degrees": [99.3, 102.8, 157.5], "iao_charge": -0.82, "iao_charge_in_the_clean_stack": -0.76}, {"atom": "O212", "bonds_angstrom": {"Ga12": 1.818, "Al261": 1.876, "In23": 2.105}, "bond_angles_degrees": [101.3, 106.3, 145.2], "iao_charge": -0.83, "iao_charge_in_the_clean_stack": -0.77}, {"atom": "O196", "bonds_angstrom": {"Ga12": 1.826, "Zn51": 2.022, "In34": 2.088}, "bond_angles_degrees": [91.9, 118.5, 131.1], "iao_charge": -0.93, "iao_charge_in_the_clean_stack": -0.9}, {"atom": "Zn59", "bonds_angstrom": {"O104": 1.867, "O188": 1.943, "O209": 1.963, "O121": 2.051}, "bond_angles_degrees": [87.5, 87.8, 92.3, 103.6, 118.6, 167.3], "iao_charge": 1.54, "iao_charge_in_the_clean_stack": 1.54}], "new_bonds_angstrom": {"Zn60–O237": 2.03, "O64–Hf173": 2.19, "O88–Al262": 1.77, "O89–Hf174": 2.3, "O91–Al261": 1.84, "O117–Al262": 1.8, "O128–Al261": 1.87, "O137–Al262": 1.82, "Hf171–O255": 2.32, "O193–Al261": 1.99, "O193–Al262": 1.85, "O195–Al261": 1.93, "O212–Al261": 1.88, "O237–Al261": 1.97}, "broken_bonds_angstrom": {"Ga2–O91": 2.78, "Ga2–O212": 3.05, "In23–O196": 2.69, "Zn59–O80": 2.71, "Zn60–O259": 3.3, "O89–Hf173": 3.02, "O109–Hf147": 3.33, "O129–Hf179": 3.14, "O140–Hf179": 3.26, "Hf143–O195": 2.84, "Hf171–O182": 2.92}, "largest_move_of_a_host_atom_angstrom": {"within 5 Å": 1.2, "beyond": 0.51}, "included_correction_for_periodic_images_eV": 0.0, "near_atoms_angstrom": {"O193": [-0.02, 0.72, 0.74], "Al261": [1.34, 1.03, -0.68], "Al262": [-1.17, -0.6, 1.33], "O212": [0.13, 0.65, -2.06], "O91": [1.89, -0.72, -0.84], "Zn57": [-1.12, 2.36, 0.0], "O137": [-1.12, -2.33, 0.77], "In23": [0.39, -1.43, -2.28], "O97": [1.17, -0.87, 2.53], "O117": [-2.78, 0.17, 1.05], "O128": [2.58, 1.34, 0.68], "Hf179": [1.53, 1.13, 2.35], "O237": [0.7, 2.88, -0.83], "O88": [-1.35, -0.39, 3.08], "O114": [-1.47, -2.43, -1.93], "O195": [2.74, 1.55, -1.89], "Hf147": [2.88, -2.36, -0.4], "O259": [1.32, -3.16, -1.57], "Ga12": [-0.58, 1.24, -3.63], "Zn51": [-2.74, -1.15, -2.86], "O196": [-1.32, -0.37, -4.07], "O90": [1.75, -0.93, -3.86], "Ga2": [2.93, 0.3, -3.2], "Ga15": [2.18, 3.36, -2.04], "O252": [-0.28, -3.0, 3.38], "Hf164": [-3.02, 0.91, 3.29], "O78": [4.35, -0.69, -2.52], "O209": [-2.73, -2.6, -4.34], "O249": [3.51, 0.93, -4.92], "In34": [-2.34, -0.99, -5.78], "O104": [-5.06, -3.97, -3.78], "Zn59": [-4.25, -3.34, -5.34], "O188": [-3.63, -2.33, -6.88], "O121": [-4.15, -5.29, -5.97]}}], "higher_forms_with_the_passivant": {"charge 0": {"HSE06": [{"eV_higher": 0.12, "net_spin_moment_mu_B": 0, "new_bonds_angstrom": {"Ga12–O237": 2.01, "Ga14–O121": 2.29, "In23–O79": 2.33, "Zn42–O212": 2.01, "Zn57–O117": 2.03, "O64–Hf173": 2.2, "O78–Hf147": 2.63, "O88–Al262": 1.76, "O89–Hf174": 2.45, "O91–Al261": 1.77, "O97–Al262": 1.93, "O128–Al261": 1.77, "O137–Al262": 1.8, "O193–Al261": 1.76, "O193–Al262": 1.77, "O237–Al261": 1.78}, "broken_bonds_angstrom": {"Ga14–O115": 3.03, "Zn57–O237": 3.25, "O89–Hf173": 3.15, "O109–Hf147": 3.47, "Hf179–O193": 3.5}}], "r²SCAN": [{"eV_higher": 0.05, "net_spin_moment_mu_B": 0, "new_bonds_angstrom": {"Zn60–O237": 2.02, "O64–Hf173": 2.21, "O88–Al262": 1.78, "O89–Hf174": 2.3, "O91–Al261": 1.84, "O117–Al262": 1.8, "O128–Al261": 1.87, "O137–Al262": 1.82, "Hf171–O255": 2.33, "O193–Al261": 1.98, "O193–Al262": 1.85, "O195–Al261": 1.94, "O212–Al261": 1.87, "O237–Al261": 1.97}, "broken_bonds_angstrom": {"Ga2–O91": 2.77, "Ga2–O212": 3.01, "In23–O196": 2.64, "In28–O90": 3.32, "Zn59–O80": 2.61, "Zn60–O259": 3.32, "O89–Hf173": 2.99, "O109–Hf147": 3.31, "O129–Hf179": 3.13, "O140–Hf179": 3.23, "Hf171–O182": 2.88}}, {"eV_higher": 0.13, "net_spin_moment_mu_B": 0, "new_bonds_angstrom": {"O64–Hf173": 2.16, "O88–Al262": 1.78, "O89–Hf174": 2.39, "O91–Al261": 1.84, "O117–Al262": 1.8, "O128–Al261": 1.85, "O137–Al262": 1.82, "Hf171–O255": 2.6, "O193–Al261": 1.97, "O193–Al262": 1.82, "O195–Al261": 2.08, "O212–Al261": 2.02, "O237–Al261": 1.85}, "broken_bonds_angstrom": {"Ga2–O91": 2.64, "O89–Hf173": 3.04, "O109–Hf147": 3.23, "O129–Hf179": 3.12, "O140–Hf179": 3.22}}]}}, "charges_tried_and_not_held_with_the_passivant": {"r²SCAN": {"+4": "a hole lay in the stack's own filled states, wholly or in part"}}, "run_times": ["r²SCAN relaxation in our DFT code, 24 runs (259 to 260 atoms): 140 to 668 s each on 16 vCPUs (AMD EPYC, Intel Xeon).", "search of the defect's forms with the learned potential PET-MAD, 4 runs (259 atoms): 162 to 1,064 s each on 16 vCPUs (AMD EPYC, Intel Xeon).", "r²SCAN single point with a search for lower states in our DFT code, 5 runs (259 to 260 atoms): 181 to 254 s each on 32 vCPUs (AMD EPYC).", "r²SCAN rough single points on the proposed forms in our DFT code, 9 runs (259 atoms): 40 to 318 s each on 16 vCPUs (AMD EPYC).", "relaxations with a learned potential, and not DFT, 6 runs (259 atoms): 9 to 16 s each on one shared H100.", "HSE06 relaxation in our DFT code (260 atoms): 405 s on 32 vCPUs (AMD EPYC).", "HSE06 single point with a search for lower states in our DFT code (260 atoms): 1,134 s on 32 vCPUs (AMD EPYC).", "HSE06 relaxation in our DFT code, 4 runs (259 atoms): 24 to 63 s each on one H200.", "HSE06 relaxation in our DFT code (259 atoms): 25 s on one H100.", "HSE06 single point with a search for lower states in our DFT code, 3 runs (259 atoms): 58 to 62 s each on one H200.", "HISS single point with a search for lower states in our DFT code (259 atoms): 78 s on one H200.", "HISS single point with a search for lower states in our DFT code (260 atoms): 1,857 s on 32 vCPUs (Intel Xeon).", "HISS single point with a search for lower states in our DFT code, 2 runs (259 atoms): 82 to 101 s each on one H100.", "TASK single point with a search for lower states in our DFT code, 3 runs (259 to 260 atoms): 168 to 363 s each on 32 vCPUs (AMD EPYC)."]}